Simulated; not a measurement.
{"formula": "Y2CoGe", "space_group": "Amm2", "property": "plasma frequency and Fermi velocity", "method": {"name": "r²SCAN", "program": "The DFT code and BoltzTraP2 26.3.1", "known_error": "In our tests on 28 metals, its plasma frequencies missed the measured ones by 13% in the median and were mostly too high, most of all in the magnets Fe and FeSn, at 1.7 and 2.6 times the measured."}, "notes": ["BoltzTraP2 interpolated the bands from 375 irreducible k-points. The sums over the Fermi surface are at 300 K, without spin–orbit coupling. The plasma frequency is Drude's, unscreened. All electrons are taken to have one mean free path λ, which isn't calculated. Correlations that make electrons heavier are left out.", "These are the figures of the magnetic order that is given, and can change much with that order.", "The remaining notes are on the crystal's structure and ground state.", "r²SCAN puts the magnetic metals Cr, Fe and Co too low in energy beside many of their compounds, so one that has been made can seem unstable, most of all where that element is among its competing phases.", "r²SCAN can give a metal moments that are too large, or that the real one lacks, and can choose the wrong order."], "structure": {"cell": {"a": 4.081, "b": 3.995, "c": 10.845}, "sites": [["Y", "2a", 0, 0, 0], ["Y", "2b", 0.5, 0, 0.2786], ["Co", "2a", 0, 0, 0.7125], ["Ge", "2b", 0.5, 0, 0.5683]], "relaxed_in": "r²SCAN", "starting_structure": "a calculated one from the Open Quantum Materials Database"}, "values": {"plasma_frequency_eV": 2.32, "rms_fermi_velocity_1e5_m_per_s": 2.76, "resistivity_times_mean_free_path_1e-16_ohm_m2": 27.4, "lowest_plasma_frequency_eV": 1.57, "highest_plasma_frequency_eV": 2.73, "resistivity_times_mean_free_path_along_best_axis_1e-16_ohm_m2": 21.5, "resistivity_times_mean_free_path_along_worst_axis_1e-16_ohm_m2": 46.1, "spin_polarisation_of_current_percent": -28}, "ground_state": {"method": "r²SCAN", "program": "dft", "energy_above_hull_meV_per_atom": 116, "magnetic_order": "ferromagnetic"}, "notes_on_the_results": {"notes": ["The plasma frequency is 2.73 eV along b, 2.51 along a and 1.57 along c, with a root mean square of 2.32.", "The resistivity times λ is 21.5 × 10⁻¹⁶ Ω m² along b, 24.4 along a and 46.1 along c, with a harmonic mean of 27.4.", "The mean plasma frequency is 1.39 eV for the majority spin and 1.86 eV for the minority spin, which add in squares. In these sums the two spins have 0.14 and 0.46 states per eV and atom, with root-mean-square velocities of 3.45 and 2.52 × 10⁵ m/s. With one relaxation time, the current's spin polarisation is 28%, in favour of the minority spin."]}, "run_times": {"this_property": ["r²SCAN single point with band energies, 3 runs (4 atoms, 2,376 k-points, spin-polarised): from 22 s (bands at 156 k-points) to 31 s (bands at 375 k-points) on 16 vCPUs (AMD EPYC), summing to 81 s.", "BoltzTraP2, band interpolation and Boltzmann transport, 2 runs (4 atoms, 8 bands): 3 s (156 irreducible k-points) and 3 s (375 irreducible k-points) on 4 vCPUs (AMD EPYC).", "Together these used 22 vCPU-minutes."]}}